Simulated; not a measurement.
{"material": "amorphous Al₀.₈Sc₀.₂O₁.₅ on 4H-SiC", "family": "amorphous insulators on GaN and silicon carbide", "design": {"channel": "4H-SiC", "host": "Al", "guest": "Sc", "share": 0.2, "nitrogen": 0}, "what": "one cell of amorphous Al₀.₈Sc₀.₂O₁.₅", "formula": "Al40Sc10O75", "method": "Quenched from the melt with the learned potential PET-MAD, which also gave the vibrations, and relaxed with its cell in r²SCAN (our DFT code). The gap with vibrations is from one snapshot, so its difference from the gap at rest is noisy. A gap is at Γ. It passes over one filled level for every 20 anions, and up to as many empty ones that are spread over fewer than ten atoms. Our DFT code is version 0.2.0, and VASP is version 6.6.1, in our patched build r10. PET-MAD gives forces in two ways, as the gradient of its energy and by a quicker direct prediction, which needn't agree with it. This cell was quenched with the gradient, and the glasses in the method's own check against measurements with the direct forces. The optical permittivity is from r²SCAN in VASP.", "check_against_measurements": {"summary": "Barriers for holes were compared with 18 photoemission values from three groups, mostly of simple oxides on GaN. A change of insulator within one group's values was 0.63 eV off, against 1.03 eV for predicting no change, but among the metal oxides alone it was hardly better than predicting no change. Barriers for electrons failed the same check (1.6 eV off, no better than no change), and oxynitrides, the interface's own dipole and the other properties are unchecked.", "properties": {"barrier for holes": {"bar": "missed, with an error in a change of 0.63 eV, where 0.5 was allowed and predicting no change gives 1.03", "least_change_taken_as_resolved": "0.65 eV"}}, "failed": {"barrier for electrons": "an error in a change of 1.63 eV, against a bar of 0.50 and 1.60 for predicting no change"}}, "known_limit": "Against 12 measured cases on GaN and SiC, ten of this method's conduction edges were within about 0.8 eV, as often high as low. MgO's was about 3 eV too low, and that of an oxide of Al and Ti 1.5 eV too high. So a change in the barrier for electrons between insulators was no better than predicting none.", "caveats": ["By our own rule, a cell is partly crystallised if its cations' strongest Bragg peak is over half a perfect crystal's. Glassy ones have 0.15 to 0.4 of it, and some lie between.", "The hybrid's gaps of these glasses can miss those of real films by about 2 eV either way. Silica's is 9.9 eV against a measured 8.9 (Afanas'ev and Stesmans, 2000), and MgO's barriers on GaN are 2.3 eV for holes and 0.1 for electrons, against a measured 1.2 and 2.8 (Supardan and colleagues, 2019)."], "quench_ps": 13.8, "partly_crystallised": false, "density_g_cm3": 3.052, "optical_permittivity_zz": 2.931, "gap_ev": {"r2scan": 4.641, "hse06": 5.749, "dielectric_dependent_pbe0": 7.392, "dielectric_dependent_pbe0_with_vibrations": 6.908}, "cations": {"Al": {"anions_around": 4.325, "median_bond_angstrom": 1.784}, "Sc": {"anions_around": 6.1, "median_bond_angstrom": 2.136}}, "largest_force_left_ev_angstrom": 0.017, "structure_from_learned_potential": {"lattice_angstrom": [[11.417, 0.0, 0.0], [0.0, 11.417, 0.0], [0.0, 0.0, 11.417]], "sites_fractional": [["O", 0.6616, 0.0552, 0.0331], ["O", 0.9748, 0.0596, 0.307], ["O", 0.4484, 0.9834, 0.6331], ["O", 0.7839, 0.9347, 0.3794], ["Al", 0.602, 0.0259, 0.6797], ["Sc", 0.0216, 0.6766, 0.2951], ["Al", 0.5118, 0.8248, 0.3024], ["Al", 0.7037, 0.4712, 0.0207], ["O", 0.4477, 0.7115, 0.1905], ["O", 0.0544, 0.7704, 0.1362], ["Al", 0.5861, 0.4061, 0.7708], ["Sc", 0.7139, 0.2047, 0.9323], ["Sc", 0.7007, 0.5973, 0.2876], ["O", 0.7732, 0.3705, 0.5705], ["O", 0.9457, 0.5684, 0.5557], ["O", 0.8134, 0.536, 0.9426], ["O", 0.4472, 0.7338, 0.5976], ["Al", 0.3021, 0.7481, 0.2501], ["Al", 0.1499, 0.812, 0.4762], ["Al", 0.1583, 0.2849, 0.9448], ["O", 0.1907, 0.6826, 0.5588], ["Al", 0.4567, 0.369, 0.9522], ["Al", 0.9862, 0.1536, 0.5652], ["Al", 0.2255, 0.4952, 0.2961], ["O", 0.5658, 0.4835, 0.6429], ["Al", 0.6759, 0.4037, 0.4565], ["Al", 0.4136, 0.9005, 0.0791], ["Al", 0.3316, 0.6353, 0.6063], ["O", 0.2559, 0.9128, 0.5247], ["O", 0.7456, 0.4123, 0.3179], ["O", 0.541, 0.3247, 0.447], ["O", 0.7705, 0.5896, 0.6919], ["O", 0.9562, 0.3104, 0.2414], ["Al", 0.0182, 0.1126, 0.0169], ["O", 0.1917, 0.37, 0.2126], ["Sc", 0.7985, 0.6981, 0.8287], ["O", 0.0606, 0.9793, 0.0756], ["O", 0.4261, 0.4432, 0.09], ["Al", 0.3431, 0.3421, 0.1739], ["Sc", 0.6134, 0.645, 0.6236], ["O", 0.981, 0.9521, 0.8585], ["O", 0.3579, 0.7969, 0.8373], ["O", 0.1135, 0.5441, 0.3834], ["Al", 0.4584, 0.458, 0.4324], ["Al", 0.8882, 0.7173, 0.5664], ["Al", 0.6965, 0.8736, 0.4918], ["Al", 0.0475, 0.3808, 0.1377], ["O", 0.2274, 0.0385, 0.7357], ["Al", 0.0986, 0.5549, 0.534], ["O", 0.4019, 0.1042, 0.4245], ["O", 0.1422, 0.4294, 0.6046], ["O", 0.7033, 0.3048, 0.7789], ["O", 0.2187, 0.0404, 0.2557], ["O", 0.5568, 0.9969, 0.8239], ["O", 0.4381, 0.3613, 0.7998], ["O", 0.9578, 0.6904, 0.9247], ["O", 0.9984, 0.7728, 0.4666], ["O", 0.3589, 0.238, 0.5997], ["Al", 0.0803, 0.0415, 0.7825], ["O", 0.1621, 0.8083, 0.3185], ["Al", 0.4849, 0.1994, 0.5193], ["Al", 0.4118, 0.1609, 0.0332], ["Al", 0.2974, 0.6503, 0.8729], ["O", 0.6333, 0.5624, 0.1276], ["O", 0.0262, 0.5398, 0.1549], ["O", 0.5896, 0.4546, 0.9202], ["O", 0.353, 0.5046, 0.5287], ["Al", 0.8388, 0.0791, 0.371], ["O", 0.8858, 0.797, 0.6979], ["O", 0.0482, 0.4029, 0.9806], ["O", 0.5927, 0.5418, 0.4236], ["O", 0.3976, 0.1941, 0.1881], ["O", 0.429, 0.6299, 0.9593], ["O", 0.7639, 0.1517, 0.2524], ["Al", 0.8605, 0.475, 0.6513], ["O", 0.4615, 0.9546, 0.219], ["O", 0.7757, 0.0963, 0.7637], ["O", 0.8413, 0.15, 0.5069], ["Al", 0.1453, 0.9102, 0.1845], ["Al", 0.0629, 0.3652, 0.7192], ["O", 0.3747, 0.0214, 0.9868], ["O", 0.0984, 0.2213, 0.0931], ["Al", 0.5001, 0.7439, 0.8842], ["O", 0.6499, 0.7709, 0.2687], ["O", 0.2358, 0.6167, 0.2006], ["O", 0.868, 0.1367, 0.0238], ["O", 0.8524, 0.6907, 0.2754], ["Sc", 0.9469, 0.8514, 0.9995], ["Al", 0.7633, 0.2198, 0.6527], ["Al", 0.7834, 0.0588, 0.1253], ["O", 0.6139, 0.7132, 0.7931], ["Al", 0.9672, 0.529, 0.9196], ["Al", 0.4806, 0.5897, 0.1004], ["Al", 0.1241, 0.6399, 0.0867], ["Al", 0.8037, 0.3049, 0.2208], ["O", 0.3698, 0.4359, 0.3085], ["O", 0.1166, 0.1628, 0.4808], ["O", 0.8271, 0.9113, 0.1394], ["Sc", 0.0916, 0.1719, 0.2869], ["Al", 0.7894, 0.8311, 0.2624], ["O", 0.5331, 0.2335, 0.977], ["O", 0.7423, 0.7269, 0.5053], ["Al", 0.8574, 0.9508, 0.7431], ["O", 0.9903, 0.029, 0.656], ["O", 0.7133, 0.9331, 0.6299], ["O", 0.9642, 0.4722, 0.7713], ["O", 0.612, 0.1615, 0.602], ["O", 0.3796, 0.7857, 0.3792], ["Al", 0.37, 0.0691, 0.2797], ["Sc", 0.3124, 0.3918, 0.6821], ["O", 0.7484, 0.3343, 0.0772], ["O", 0.9571, 0.2691, 0.6639], ["O", 0.1762, 0.6154, 0.9502], ["Al", 0.6449, 0.9389, 0.9369], ["O", 0.7761, 0.8709, 0.8924], ["O", 0.0832, 0.1576, 0.8846], ["Al", 0.4142, 0.8683, 0.5206], ["Sc", 0.2626, 0.0904, 0.5592], ["Sc", 0.3747, 0.969, 0.8008], ["O", 0.277, 0.8432, 0.1247], ["O", 0.5373, 0.8418, 0.9989], ["O", 0.5529, 0.8915, 0.4431], ["O", 0.3113, 0.2822, 0.002], ["O", 0.3104, 0.5735, 0.7438], ["O", 0.1884, 0.3364, 0.8008]]}, "structure_after_r2scan": {"lattice_angstrom": [[11.49, 0.145, -0.06], [0.145, 11.271, -0.048], [-0.06, -0.048, 11.466]], "sites_fractional": [["O", 0.6653, 0.054, 0.0301], ["O", 0.9789, 0.0549, 0.3119], ["O", 0.4415, 0.9813, 0.6332], ["O", 0.7816, 0.9329, 0.3789], ["Al", 0.5908, 0.0173, 0.675], ["Sc", 0.022, 0.6778, 0.2926], ["Al", 0.5105, 0.8262, 0.3029], ["Al", 0.7039, 0.4723, 0.0226], ["O", 0.4464, 0.7193, 0.1828], ["O", 0.0542, 0.7722, 0.1369], ["Al", 0.5813, 0.4082, 0.7739], ["Sc", 0.7129, 0.2041, 0.9307], ["Sc", 0.7027, 0.596, 0.2933], ["O", 0.7614, 0.3631, 0.5714], ["O", 0.9451, 0.5619, 0.5561], ["O", 0.8114, 0.5366, 0.9456], ["O", 0.4459, 0.7329, 0.5966], ["Al", 0.3009, 0.7507, 0.2495], ["Al", 0.1468, 0.8147, 0.4755], ["Al", 0.1612, 0.2841, 0.945], ["O", 0.1899, 0.6862, 0.5594], ["Al", 0.4573, 0.3684, 0.9556], ["Al", 0.9833, 0.1665, 0.5652], ["Al", 0.2287, 0.4962, 0.3014], ["O", 0.5495, 0.4871, 0.6498], ["Al", 0.6749, 0.3954, 0.451], ["Al", 0.4148, 0.8915, 0.0808], ["Al", 0.3311, 0.6368, 0.6069], ["O", 0.2533, 0.9149, 0.5215], ["O", 0.7464, 0.4084, 0.3174], ["O", 0.5396, 0.3211, 0.4459], ["O", 0.7686, 0.5756, 0.6908], ["O", 0.9583, 0.3113, 0.2396], ["Al", 0.0192, 0.117, 0.0173], ["O", 0.1944, 0.3707, 0.2162], ["Sc", 0.8005, 0.6924, 0.8226], ["O", 0.0587, 0.9811, 0.0747], ["O", 0.4257, 0.4455, 0.0911], ["Al", 0.3443, 0.3439, 0.1736], ["Sc", 0.6142, 0.6401, 0.6222], ["O", 0.9851, 0.9471, 0.8523], ["O", 0.361, 0.7996, 0.8381], ["O", 0.1133, 0.5443, 0.3843], ["Al", 0.4588, 0.459, 0.4336], ["Al", 0.8887, 0.7132, 0.5621], ["Al", 0.6951, 0.8714, 0.4895], ["Al", 0.0521, 0.3805, 0.1388], ["O", 0.2264, 0.0407, 0.7363], ["Al", 0.0982, 0.559, 0.534], ["O", 0.3969, 0.1028, 0.4244], ["O", 0.1499, 0.4389, 0.6109], ["O", 0.6957, 0.3015, 0.7777], ["O", 0.2173, 0.044, 0.2562], ["O", 0.5564, 0.9976, 0.8216], ["O", 0.4376, 0.3591, 0.8049], ["O", 0.9577, 0.6887, 0.9273], ["O", 0.9977, 0.7704, 0.4657], ["O", 0.3578, 0.2388, 0.5991], ["Al", 0.0796, 0.0421, 0.7813], ["O", 0.1607, 0.8118, 0.3193], ["Al", 0.4799, 0.1979, 0.5163], ["Al", 0.4155, 0.1584, 0.0366], ["Al", 0.3014, 0.6537, 0.8738], ["O", 0.6336, 0.5617, 0.1321], ["O", 0.0297, 0.5417, 0.1541], ["O", 0.59, 0.4524, 0.9238], ["O", 0.3497, 0.5061, 0.5246], ["Al", 0.8421, 0.0752, 0.3719], ["O", 0.8845, 0.793, 0.6942], ["O", 0.0522, 0.405, 0.9818], ["O", 0.5935, 0.5386, 0.4274], ["O", 0.3999, 0.1941, 0.1899], ["O", 0.4348, 0.6299, 0.9568], ["O", 0.7698, 0.15, 0.2507], ["Al", 0.8656, 0.4581, 0.6493], ["O", 0.4605, 0.9549, 0.2186], ["O", 0.781, 0.0973, 0.7624], ["O", 0.8398, 0.1504, 0.5068], ["Al", 0.1429, 0.9139, 0.1857], ["Al", 0.0709, 0.3773, 0.7223], ["O", 0.3783, 0.018, 0.989], ["O", 0.101, 0.2231, 0.0928], ["Al", 0.5041, 0.7425, 0.8814], ["O", 0.6484, 0.7703, 0.27], ["O", 0.2365, 0.6173, 0.2047], ["O", 0.8688, 0.1342, 0.0225], ["O", 0.852, 0.687, 0.2751], ["Sc", 0.9487, 0.8522, 0.9973], ["Al", 0.7468, 0.213, 0.6506], ["Al", 0.786, 0.0571, 0.1226], ["O", 0.6176, 0.7144, 0.7907], ["Al", 0.9638, 0.5276, 0.9242], ["Al", 0.4828, 0.591, 0.0993], ["Al", 0.1273, 0.6403, 0.0874], ["Al", 0.8072, 0.303, 0.2182], ["O", 0.3737, 0.4371, 0.3079], ["O", 0.1134, 0.1716, 0.4814], ["O", 0.8273, 0.9073, 0.1391], ["Sc", 0.0901, 0.1733, 0.2935], ["Al", 0.7864, 0.8289, 0.26], ["O", 0.5339, 0.2313, 0.9812], ["O", 0.7433, 0.722, 0.5016], ["Al", 0.8555, 0.948, 0.7469], ["O", 0.9937, 0.0411, 0.6542], ["O", 0.7086, 0.9297, 0.6288], ["O", 0.9665, 0.4795, 0.7759], ["O", 0.6046, 0.1544, 0.6008], ["O", 0.381, 0.7839, 0.3773], ["Al", 0.3674, 0.0705, 0.2789], ["Sc", 0.3165, 0.3945, 0.6837], ["O", 0.7506, 0.3335, 0.0765], ["O", 0.9604, 0.2974, 0.6508], ["O", 0.1854, 0.622, 0.9544], ["Al", 0.6452, 0.9372, 0.9339], ["O", 0.7786, 0.8726, 0.8867], ["O", 0.0814, 0.1589, 0.8848], ["Al", 0.4111, 0.8669, 0.5186], ["Sc", 0.2586, 0.0926, 0.5612], ["Sc", 0.3734, 0.9728, 0.8041], ["O", 0.2741, 0.8467, 0.1254], ["O", 0.5421, 0.8399, 0.9971], ["O", 0.5505, 0.8911, 0.4445], ["O", 0.3126, 0.2819, 0.0047], ["O", 0.3123, 0.5771, 0.7442], ["O", 0.193, 0.3347, 0.8022]]}, "run_times": ["r²SCAN and HSE06 on the channel's crystal in our DFT code (8 atoms): 8 s on 16 vCPUs (Intel Xeon).", "melt and quench of the insulator on the channel with PET-MAD, 10 runs (290 atoms): 702 to 3,995 s each on 16 vCPUs (AMD EPYC, Intel Xeon).", "r²SCAN relaxation of the stack in our DFT code, 10 runs (386 atoms): 147 to 350 s each on 16 vCPUs (AMD EPYC, Intel Xeon).", "melt, quench and vibrations of the glass with PET-MAD, on its energy's gradient, 6 runs (125 atoms): 2,497 to 2,616 s each on 4 vCPUs (Intel Xeon).", "r²SCAN relaxation of the glass in our DFT code, 6 runs (125 atoms): 159 to 371 s each on 16 vCPUs (Intel Xeon).", "levels of the glass in our DFT code, once with HSE06 and twice with dielectric-dependent PBE0, 6 runs (125 atoms): 276 to 1,041 s each on 16 vCPUs (Intel Xeon)."]}